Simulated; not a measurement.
{"formula": "Ti8IrSn2", "space_group": "Immm", "property": "Mössbauer parameters", "of": {"nucleus": "193Ir"}, "method": {"name": "r²SCAN", "program": "dft", "known_error": "These runs use the DFT code's usual PAW data, as the ground state did."}, "notes": ["The hyperfine field rests on the calculated magnetic order, leaves out its orbital and dipolar parts, which can be as large, and isn't given as a value. It has hardly been tested at this nucleus, and may be several times off.", "Spin–orbit coupling is left out, which can move the gradients at and beside Ir and Sn. In our tests it moved some heavy elements' by next to nothing, and Bi's in Bi₂Se₃ by over half.", "The gradients are those of the magnetic state, whose order, uneven filling of the orbitals or slight distortion can give a site a gradient or an asymmetry that the structure's symmetry forbids.", "The remaining notes are on the crystal's structure and ground state.", "r²SCAN can give a metal moments that are too large, or that the real one lacks, and can choose the wrong order."], "structure": {"cell": {"a": 4.607, "b": 6.29, "c": 13.539}, "sites": [["Ti", "4g", 0, 0.2598, 0], ["Ti", "4i", 0, 0, 0.1705], ["Ti", "8l", 0, 0.2388, 0.363], ["Ir", "2b", 0, 0.5, 0.5], ["Sn", "4j", 0.5, 0, 0.3139]], "relaxed_in": "r²SCAN", "starting_structure": "a calculated one from the Alexandria database"}, "values": {"sites": {"Ir": {"isomer_shift_mm_per_s": 2.57, "quadrupole_splitting_mm_per_s": 4.07, "Vzz_1e21_V_per_m2": 26.3, "asymmetry": 0.11, "Vzz_axis": "along c", "contact_hyperfine_field_T": null}}}, "ground_state": {"method": "r²SCAN", "program": "dft", "energy_above_hull_meV_per_atom": 95, "magnetic_order": "antiferromagnetic"}, "notes_on_the_results": {"notes": ["The parameters are for atoms at rest. Velocities are for the γ ray of 73 keV. The splitting has the sign of eQVzz, for the ground level's tabulated quadrupole moment Q of +751 mb (Stone, IAEA, INDC(NDS)-0833, 2021).", "At Ir the calculation gives a contact hyperfine field of size 2.9 T.", "By Löwdin's projections in the DFT code, Ir's d orbitals hold 7.89 electrons, and dxy + dx²−y² − (dxz + dyz)/2 − dz² is +0.05, with z along the axis of Vzz. These counts move charge from anions to cations, so they compare only between sites with like neighbours, and to about 0.03 electron. A positive imbalance makes Vzz more positive, but uneven p orbitals, which aren't counted, often outweigh it.", "The isomer shift is against Ir metal, from the density at the nucleus by a straight line that is fitted to the measured shifts of 7 sites. So few sites make the known error itself unsure, and five of them are complex ions, which we calculated in salts of our own choice."]}, "run_times": {"this_property": ["r²SCAN single point with electric field gradients (22 atoms, 480 k-points, spin-polarised): 5.6 min on 16 vCPUs (Intel Xeon).", "r²SCAN single point with electric field gradients on a coarser k-mesh as a check (22 atoms, 240 k-points, spin-polarised): 57 s on 16 vCPUs (Intel Xeon).", "r²SCAN single point (22 atoms, 240 k-points, spin-polarised): 82 s on 16 vCPUs (AMD EPYC).", "Together these used 2.1 vCPU-hours."]}}